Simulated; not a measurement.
{"formula": "Rb8As2Se", "space_group": "Immm", "property": "Bader charges", "method": {"name": "r²SCAN+rVV10, with Bader's analysis of the density", "program": "our DFT code", "known_error": "In our tests on over 100 crystals, our DFT code's and VASP's mean charges of an element differed by 0.01 e in the median, and by about 0.3 e at most, in perchlorates, where our DFT code's match a calculation with all the electrons."}, "notes": ["A Bader charge is not an oxidation state: in a salt it's usually smaller, and in an alloy it also counts how the atoms share the space.", "Our own script averages the atoms' charges, and gives any maximum of the density on a bond between two like atoms of a non-metal or metalloid to those atoms."], "caution": "The crystal's structure or ground state is in some doubt; see the notes after the results.", "structure": {"cell": {"a": 5.794, "b": 8.285, "c": 17.538}, "sites": [["Rb", "4g", 0, 0.2744, 0], ["Rb", "4i", 0, 0, 0.1836], ["Rb", "8l", 0, 0.2358, 0.3497], ["As", "4j", 0.5, 0, 0.3201], ["Se", "2b", 0, 0.5, 0.5]], "relaxed_in": "r²SCAN+rVV10", "starting_structure": "a calculated one from the Alexandria database"}, "values": {"mean_charges_e": {"Rb": 0.69, "As": -2.0, "Se": -1.54}, "mean_basin_volumes_Å3": {"Rb": 31.0, "As": 57.8, "Se": 53.9}}, "ground_state": {"method": "r²SCAN+rVV10", "program": "our DFT code", "energy_above_hull_meV_per_atom": 10, "magnetic_order": "none"}, "notes_on_the_results": {"notes": ["The remaining notes are on the crystal's structure and ground state.", "At its size, the gap in r²SCAN+rVV10 is typically 20 to 40% too narrow, by our tests, and can be under half the real one."]}, "run_times": {"this_property": ["Our DFT code, r²SCAN+rVV10 single point with Bader charges (11 atoms, 120 k-points): 53 s on 4 vCPUs (Intel Xeon)."]}}